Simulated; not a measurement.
{"formula": "Ca2NiPt4Sb3", "space_group": "P-4m2", "property": "Mössbauer parameters", "of": {"nucleus": "121Sb"}, "method": {"name": "r²SCAN", "program": "dft", "known_error": "In our tests its isomer shifts missed 16 measured ones by 0.5 mm/s on average, and its quadrupole couplings missed 83 measured ones of various elements, three of them Sb's, by 10% in the median."}, "notes": ["The parameters are for atoms at rest. Velocities are for the γ ray of 37.13 keV. The coupling is eQVzz, for the ground level's tabulated quadrupole moment Q of −543 mb (Stone, IAEA, INDC(NDS)-0833, 2021). A site's number counts its element's sites in the structure's order.", "The hyperfine field rests on the calculated magnetic order, leaves out its orbital and dipolar parts, and isn't given as a value. At Sb in Pd₂MnSb it was 15% too large (Phys. Rev. C 13, OSTI 7362589).", "The isomer shift is against InSb, from the density at the nucleus by a straight line that is fitted to the measured shifts of 16 sites. In our tests that line put InSb itself at +0.47 mm/s, and not at zero. How well it ranks similar crystals hasn't been tested.", "Spin–orbit coupling is left out, which can move the gradients at and beside Pt and Sb. In our tests it moved some heavy elements' by next to nothing, and Bi's in Bi₂Se₃ by over half.", "The gradients are those of the magnetic state, whose order, uneven filling of the orbitals or slight distortion can give a site a gradient or an asymmetry that the structure's symmetry forbids.", "A range runs over a site's atoms, which the magnetic state makes differ.", "The remaining notes are on the crystal's structure and ground state.", "r²SCAN can give a metal moments that are too large, or that the real one lacks, and can choose the wrong order."], "caution": "Some of these results are doubtful; see the notes after them.", "values": {"sites": {"Sb1": {"isomer_shift_mm_per_s": 2.02, "quadrupole_coupling_mm_per_s": -0.21, "contact_hyperfine_field_T": null}, "Sb2": {"isomer_shift_mm_per_s": {"from": 2.05, "to": 2.15}, "quadrupole_coupling_mm_per_s": {"from": 1.32, "to": 1.55}, "contact_hyperfine_field_T": null}}, "mean_isomer_shift_mm_per_s": 2.07}, "structure": {"cell": {"a": 4.471, "c": 10.562}, "sites": [["Ca", "2g", 0, 0.5, 0.2438], ["Ni", "1a", 0, 0, 0], ["Pt", "1c", 0.5, 0.5, 0.5], ["Pt", "1d", 0, 0, 0.5], ["Pt", "2g", 0, 0.5, 0.8782], ["Sb", "1b", 0.5, 0.5, 0], ["Sb", "2g", 0, 0.5, 0.6361]], "relaxed_in": "r²SCAN", "starting_structure": "a calculated one from the Alexandria database"}, "ground_state": {"method": "r²SCAN", "program": "dft", "energy_above_hull_meV_per_atom": 98, "magnetic_order": "antiferromagnetic", "kind_of_order_is_decided_in_this_method": false}, "notes_on_the_results": {"notes": ["At Sb1, a coarser mesh of k-points changes the quadrupole coupling by 0.07 mm/s.", "So its gradient, in 10²¹ V/m², isn't given as a value: Vzz = +0.49 along c and η = 0.88.", "At Sb1 the calculation gives a contact hyperfine field of size 3.0 T.", "At Sb2, a coarser mesh of k-points changes the quadrupole coupling by 0.42 mm/s.", "So its gradient, in 10²¹ V/m², isn't given as a value: Vzz = −3.54 to −3.01 along c (towards a neighbouring Pt) and η = 0.54 to 0.70.", "At Sb2 the calculation gives a contact hyperfine field of size 4.6 to 5.0 T.", "By Löwdin's projections, Sb1's valence shell holds 1.58 s and 3.70 p electrons, of which the p orbital along the axis of Vzz holds 1.21 electrons, and the two across it 1.24 each on average; Sb2's valence shell holds 1.57 s and 3.58 p electrons, of which the p orbital along the axis of Vzz holds 1.17 electrons, and the two across it 1.21 each on average. These counts move charge from anions to cations, so they compare only between sites with like neighbours, and to about 0.03 electron. In our tests an imbalance of under 0.2 electron followed the gradient poorly. In a few test crystals an s electron was worth about −19 mm/s of shift, and a p electron +1.", "The remaining notes are on the crystal's structure and ground state.", "The magnetic order is undecided, since the lowest states are too close to rank with confidence.", "In its magnetic order, a distortion shifts atoms by up to 0.02 Å, which is averaged out in the structure that is given."]}, "run_times": {"this_property": ["r²SCAN single point with electric field gradients, with its SCF unconverged, 2 runs (40 atoms, 128 k-points, spin-polarised): 22 to 96 min each on 16 vCPUs.", "r²SCAN single point with electric field gradients (40 atoms, 128 k-points, spin-polarised): 17 min on 32 vCPUs (Intel Xeon).", "r²SCAN single point with electric field gradients (40 atoms, 81 k-points, spin-polarised): 30 min on 16 vCPUs (AMD EPYC).", "r²SCAN single point, with its SCF unconverged (40 atoms, 128 k-points, spin-polarised): 33 min on 16 vCPUs (Intel Xeon).", "r²SCAN single point (40 atoms, 128 k-points, spin-polarised): 21 min on 32 vCPUs (Intel Xeon).", "Together these used 69 vCPU-hours."]}}